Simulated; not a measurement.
{"formula": "TmBi2O4Br", "space_group": "P4/mmm", "property": "refractive index and optical absorption", "method": {"name": "r²SCAN by independent particles, moved to HSE06's gap, without excitons, local fields, phonons or spin–orbit coupling", "program": "our DFT code"}, "notes": ["If p, d or f levels of Bi form a band edge, spin–orbit coupling mixes them, which can shrink the spread between polarisations. The 4f electrons of Tm are held in the core, so every transition from or to them is missing, and the real crystal can absorb light below these onsets.", "The onsets share the error of HSE06's gap. In our tests on 56 compounds of Tl, Pb or Bi, HSE06 without spin–orbit coupling missed the measured gap by 0.5 eV on average, and was usually too wide.", "The remaining notes are on the crystal's structure and ground state.", "Tm is calculated as trivalent, with its 4f electrons held in the core, so their moment and levels are left out. Its PAW file is pslibrary's, regenerated with an added f projector that was set by agreement with VASP.", "The gap in r²SCAN is typically 20 to 30% too narrow, by our tests.", "With spin–orbit coupling a gap in r²SCAN is usually too narrow, so it needn't be nearer the real one than the gap without.", "The ground state's values with spin–orbit coupling are our DFT code's without it, plus the changes that VASP finds in r²SCAN, since our DFT code can't add it with our PAW files that hold 4f electrons in the core."], "caution": "Some of these results are doubtful; see the notes after them.", "values": {"refractive_index_at_long_wavelengths": 2.27, "electronic_permittivity": 5.15, "refractive_index_at_589_nm": 2.36, "refractive_index_at_589_nm_by_polarisation": {"across c": 2.39, "along c": 2.31}, "birefringence_at_long_wavelengths": 0.079, "birefringence_at_589_nm": 0.079, "abbe_number": null, "onset_of_direct_absorption_at_1_per_μm_eV": 3.07, "onset_above_band_gap_eV": 0.7, "onset_of_direct_absorption_at_10_per_μm_eV": 4.36, "direct_absorption_at_589_nm_per_μm": 0, "efficiency_of_an_ideal_solar_cell_0.5_μm_thick_by_direct_absorption_percent": 3.2}, "structure": {"cell": {"a": 3.848, "c": 9.235}, "sites": [["Tm", "1a", 0, 0, 0], ["Bi", "2h", 0.5, 0.5, 0.2661], ["O", "4i", 0, 0.5, 0.1452], ["Br", "1b", 0, 0, 0.5]], "relaxed_in": "r²SCAN", "starting_structure": "a measured one from the Crystallography Open Database"}, "ground_state": {"method": "r²SCAN", "program": "our DFT code", "energy_above_hull_meV_per_atom": 0, "magnetic_order_without_4f_moments": "none"}, "notes_on_the_results": {"notes": ["Every transition is moved up by 0.60 eV, which makes the least direct gap 2.86 eV, as in HSE06. The band gap in HSE06 is 2.37 eV, and without phonons nothing is absorbed between the two.", "The transition across r²SCAN's least direct gap, at Γ, is allowed: its Kane energy 2|p|²/m is 1.03 eV, as a mean over polarisations (0.00 across c and 3.1 along c).", "Some polarisation reaches 1 per μm at 2.89 eV, and at 3.61 eV all of them do, a spread of 0.73 eV. By axis, it is first reached at 3.61 eV across c and 2.89 eV along c.", "Up to 10 eV, the mean ε₂, smoothed, has a peak of 10 at 6.8 eV.", "The mean index rises by 0.0753 from 656 to 486 nm, for an Abbe number of 18.1, which doesn't count, since with phonons the crystal would absorb some of that light across its indirect gap.", "Sunlight (AM1.5G) offers 7.9 mA/cm² above the band gap of 2.37 eV, of which a film 500 nm thick on a mirror, with no reflection at its front, absorbs 1.7 by direct transitions. With only the radiative loss of a perfect absorber with that gap, a film's efficiency would be 3.2%. With so indirect a gap a real film also absorbs with a phonon's help, as silicon does, and could be far more efficient.", "Spin–orbit coupling, which is left out, narrows the least direct gap by an estimated 0.17 eV, and may move the onsets by as much.", "The remaining notes are on the crystal's structure and ground state.", "The ground state's band edges weren't searched for again with spin–orbit coupling, so its gap with that may be too wide."], "on_the_method": {"known_error": "We have no test with 4f electrons held in the core, and in our tests on 54 other crystals with direct gaps over 1.2 eV, it missed the refractive index measured below the gap by 3% on average."}}, "run_times": {"this_property": ["Our DFT code, HSE06 single point with band energies (8 atoms, 72 k-points, bands at 4 k-points): 39 s on 16 vCPUs (AMD EPYC).", "Our DFT code, r²SCAN single point with independent-particle optics, 2 runs (8 atoms, 128 k-points): 8 s (1 k-point for the optics, 18 empty bands) and 53 s (34 empty bands) on 4 vCPUs (AMD EPYC).", "Together these used 14 vCPU-minutes."]}}